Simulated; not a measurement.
{"formula": "CaV2O4", "space_group": "P2_1/c", "property": "a calculation that gave no result", "of": {"calculation": "a core-hole calculation", "settings": {"element": "Ca", "functional": "hse06"}}, "method": {"name": "a core-hole calculation in HSE06, for the crystal as relaxed in r²SCAN+U (U = 1 eV on V)", "program": "dft"}, "notes": ["The remaining notes are on the crystal's structure and ground state.", "In our tests on oxides, the gap in r²SCAN with a U missed measured ones by 0.5 eV on average, and was about as often too wide as too narrow.", "r²SCAN+U can choose the wrong magnetic order, or give one to a crystal that really has none.", "With a U, an order of the d orbitals can distort a crystal far more than it really does."], "structure": {"cell": {"a": 3.022, "b": 10.664, "c": 9.205, "beta": 90.95}, "sites": [["Ca", "4e", 0.2388, 0.154, 0.2455], ["V", "4e", 0.2512, 0.1124, 0.5673], ["V", "4e", 0.2543, 0.6042, 0.5803], ["O", "4e", 0.223, 0.2185, 0.9788], ["O", "4e", 0.2495, 0.5722, 0.0807], ["O", "4e", 0.2604, 0.5254, 0.3821], ["O", "4e", 0.2699, 0.6632, 0.7897]], "relaxed_in": "r²SCAN+U (U = 1 eV on V)", "starting_structure": "a measured one from the Crystallography Open Database"}, "ground_state": {"method": "r²SCAN+U", "program": "dft", "energy_above_hull_meV_per_atom": 0, "magnetic_order": "antiferromagnetic"}, "notes_on_the_results": {"notes": ["The supercell needed more memory than a run is given here.", "The remaining notes are on the crystal's structure and ground state.", "The crystal's relaxation began in space group Pnma with 28 atoms in the primitive cell, and didn't keep that symmetry."]}, "run_times": {"this_calculation": ["HSE06 single point (56 atoms, 12 k-points, spin-polarised): 47 min on 16 vCPUs (AMD EPYC).", "PBEsol+U DFPT permittivity and Born charges with their ground state (56 atoms, 45 k-points, 96-point k-mesh for the field's response in a reduced basis, spin-polarised): 15 min on 32 vCPUs (AMD EPYC).", "pydefect, image-charge correction: 1 s on 4 vCPUs (AMD EPYC).", "HSE06 ΔSCF core-level binding energy from a ground state and a core-hole run, out of memory (112 atoms, 6 k-points, spin-polarised): 20 s on 32 vCPUs (AMD EPYC).", "Together these used 21 vCPU-hours."]}}